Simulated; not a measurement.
{"formula": "La6N2Se3S", "space_group": "C2/m", "property": "plasma frequency and Fermi velocity", "method": {"name": "r²SCAN", "program": "The DFT code and BoltzTraP2 26.3.1", "known_error": "In our tests on 28 metals, its plasma frequencies missed the measured ones by 13% in the median and were mostly too high, most of all in the magnets Fe and FeSn, at 1.7 and 2.6 times the measured."}, "notes": ["BoltzTraP2 interpolated the bands from 227 irreducible k-points. The sums over the Fermi surface are at 300 K, without spin–orbit coupling. The plasma frequency is Drude's, unscreened. All electrons are taken to have one mean free path λ, which isn't calculated. Correlations that make electrons heavier are left out."], "structure": {"cell": {"a": 6.998, "b": 12.109, "c": 7.297, "beta": 108.7}, "sites": [["La", "4i", 0.2143, 0, 0.2074], ["La", "8j", 0.2472, 0.3225, 0.2109], ["N", "4g", 0, 0.1678, 0], ["Se", "2c", 0, 0, 0.5], ["Se", "4h", 0, 0.34, 0.5], ["S", "2b", 0, 0.5, 0]], "relaxed_in": "r²SCAN", "starting_structure": "a calculated one from the Alexandria database"}, "values": {"plasma_frequency_eV": 2.93, "rms_fermi_velocity_1e5_m_per_s": 4.42, "resistivity_times_mean_free_path_1e-16_ohm_m2": 26.3, "lowest_plasma_frequency_eV": 2.18, "highest_plasma_frequency_eV": 3.28, "resistivity_times_mean_free_path_along_best_axis_1e-16_ohm_m2": 21.2, "resistivity_times_mean_free_path_along_worst_axis_1e-16_ohm_m2": 43.5}, "ground_state": {"method": "r²SCAN", "program": "dft", "energy_above_hull_meV_per_atom": 34, "magnetic_order": "none"}, "notes_on_the_results": {"notes": ["The plasma frequency is 3.28 eV along b, 3.20 at 2° from a and 2.18 at 2° from the normal to the ab plane, with a root mean square of 2.93. On their own k-mesh, these sums have 0.41 states per eV and atom at the Fermi level.", "The resistivity times λ is 21.2 × 10⁻¹⁶ Ω m² along b, 22.7 at 3° from a and 43.5 at 3° from the normal to the ab plane, with a harmonic mean of 26.3."]}, "run_times": {"this_property": ["r²SCAN single point with band energies, 3 runs (12 atoms, 180 k-points): from 18 s (bands at 84 k-points) to 25 s (bands at 320 k-points) on 16 vCPUs (AMD EPYC), summing to 63 s.", "BoltzTraP2, band interpolation and Boltzmann transport, 2 runs (12 atoms, 5 bands): 3 s (84 irreducible k-points) and 3 s (227 irreducible k-points) on 4 vCPUs (AMD EPYC).", "Together these used 17 vCPU-minutes."]}}